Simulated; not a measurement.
{"material": "amorphous Y₀.₉Nb₀.₁O₁.₆ on monolayer WSe₂", "family": "amorphous insulators on monolayer channels", "design": {"channel": "WSe2", "host": "Y", "guest": "Nb", "share": 0.1, "nitrogen": 0}, "what": "one cell of amorphous Y₀.₉Nb₀.₁O₁.₆", "formula": "Nb4Y34O61", "method": "Quenched from the melt with the learned potential PET-MAD, which also gave the vibrations, and relaxed with its cell in r²SCAN (our DFT code). The gap with vibrations is from one snapshot, so its difference from the gap at rest is noisy. A gap is at Γ. It passes over one filled level for every 20 anions, and up to as many empty ones that are spread over fewer than ten atoms. The optical permittivity is from r²SCAN in VASP.", "check_against_measurements": {"summary": "This method failed its check, against 20 barriers for holes by photoemission on MoS₂ and WS₂ of one or more layers. A change of insulator was 1.31 eV off (root mean square), where 0.5 was allowed and predicting no change gives 1.28. The values were 1.0 eV off, and the worst, one each of TiO₂ and ZnO, 2.5 eV. Three changes of channel on silica were 0.95 eV off, against 0.57. Six conduction edges by internal photoemission were from 0.4 eV too low to 1.4 eV too high. These figures are from before hydrogen was tethered to the anions in the melt. The channel's gap, which the barrier for electrons subtracts, is unchecked, as are the density, the permittivity and the bonds.", "properties": {}}, "caveats": ["By our own rule, a cell is partly crystallised if its cations' strongest Bragg peak is over half a perfect crystal's. Glassy ones have 0.15 to 0.4 of it, and some lie between.", "The hybrid's gaps of these glasses can miss those of real films by about 2 eV either way. Silica's is 9.9 eV against a measured 8.9 (Afanas'ev and Stesmans, 2000)."], "quench_ps": 13.8, "partly_crystallised": false, "density_g_cm3": 5.065, "optical_permittivity_zz": 3.958, "gap_ev": {"r2scan": 4.075, "hse06": 5.168, "dielectric_dependent_pbe0": 5.965, "dielectric_dependent_pbe0_with_vibrations": 5.766}, "cations": {"Nb": {"anions_around": 5.75, "median_bond_angstrom": 1.991}, "Y": {"anions_around": 6.324, "median_bond_angstrom": 2.289}}, "largest_force_left_ev_angstrom": 0.025, "structure_from_learned_potential": {"lattice_angstrom": [[11.34, 0.0, 0.0], [0.0, 11.34, 0.0], [0.0, 0.0, 11.34]], "sites_fractional": [["Nb", 0.9444, 0.8625, 0.4436], ["Y", 0.3377, 0.1275, 0.5957], ["Nb", 0.921, 0.0119, 0.0092], ["Y", 0.0028, 0.6718, 0.6795], ["Y", 0.2371, 0.528, 0.1466], ["O", 0.4058, 0.7734, 0.4338], ["O", 0.78, 0.8461, 0.5234], ["Y", 0.5782, 0.8967, 0.4643], ["O", 0.9565, 0.005, 0.8387], ["O", 0.8876, 0.8066, 0.2941], ["O", 0.4588, 0.2462, 0.0649], ["O", 0.4713, 0.2806, 0.5169], ["O", 0.8403, 0.5383, 0.6975], ["Y", 0.5368, 0.4472, 0.6121], ["O", 0.4146, 0.3133, 0.7394], ["O", 0.0046, 0.8673, 0.6123], ["O", 0.4797, 0.7101, 0.1436], ["O", 0.3667, 0.5268, 0.5664], ["Y", 0.7229, 0.4278, 0.8616], ["O", 0.6442, 0.0385, 0.3353], ["Y", 0.8518, 0.6985, 0.9452], ["O", 0.6789, 0.2476, 0.8913], ["Nb", 0.0406, 0.5205, 0.4307], ["O", 0.9539, 0.1735, 0.6244], ["Y", 0.5911, 0.1848, 0.7396], ["O", 0.728, 0.2399, 0.4282], ["Y", 0.7082, 0.6739, 0.6532], ["Y", 0.062, 0.1831, 0.4579], ["O", 0.2524, 0.1257, 0.0477], ["O", 0.2269, 0.2236, 0.2955], ["O", 0.6329, 0.5837, 0.4922], ["O", 0.4919, 0.2523, 0.3011], ["O", 0.2191, 0.1172, 0.7594], ["Y", 0.3334, 0.2334, 0.9028], ["O", 0.7176, 0.2573, 0.159], ["Y", 0.3291, 0.3586, 0.3904], ["Y", 0.3746, 0.7192, 0.6176], ["O", 0.252, 0.936, 0.2071], ["O", 0.854, 0.5018, 0.0049], ["O", 0.0025, 0.0243, 0.1569], ["Y", 0.6175, 0.8469, 0.1389], ["O", 0.2197, 0.2856, 0.5416], ["O", 0.2021, 0.7299, 0.7091], ["O", 0.5841, 0.5676, 0.7638], ["Y", 0.167, 0.9315, 0.717], ["Y", 0.2086, 0.7032, 0.9086], ["Y", 0.8518, 0.408, 0.1827], ["O", 0.9793, 0.3739, 0.4651], ["Y", 0.5093, 0.9153, 0.7837], ["O", 0.1748, 0.8924, 0.9095], ["O", 0.6916, 0.5121, 0.2493], ["Y", 0.2443, 0.4154, 0.6761], ["O", 0.4966, 0.9922, 0.1031], ["O", 0.4042, 0.7957, 0.8928], ["O", 0.1823, 0.0405, 0.5162], ["O", 0.9413, 0.8431, 0.0301], ["O", 0.8371, 0.7733, 0.7679], ["Y", 0.3782, 0.1228, 0.2109], ["Y", 0.7804, 0.6452, 0.358], ["Y", 0.0369, 0.1864, 0.7996], ["O", 0.4042, 0.4804, 0.252], ["O", 0.5717, 0.0741, 0.572], ["O", 0.6363, 0.7763, 0.3183], ["O", 0.4158, 0.0464, 0.4028], ["O", 0.096, 0.4003, 0.0995], ["Y", 0.5045, 0.63, 0.9593], ["Y", 0.0989, 0.2093, 0.1444], ["Y", 0.0684, 0.8356, 0.1878], ["Y", 0.6147, 0.1374, 0.0229], ["O", 0.4586, 0.087, 0.8621], ["O", 0.9762, 0.1749, 0.9903], ["O", 0.1001, 0.8231, 0.3847], ["O", 0.5957, 0.4707, 0.9985], ["O", 0.1677, 0.341, 0.8386], ["O", 0.6818, 0.3393, 0.6728], ["O", 0.033, 0.6258, 0.8686], ["O", 0.7682, 0.0184, 0.0798], ["O", 0.3528, 0.9249, 0.6494], ["Y", 0.0245, 0.4437, 0.9252], ["Y", 0.2732, 0.9154, 0.3974], ["Nb", 0.5809, 0.1735, 0.4264], ["Y", 0.4979, 0.6388, 0.3203], ["O", 0.9385, 0.6595, 0.4879], ["O", 0.5562, 0.7982, 0.6383], ["O", 0.3166, 0.5516, 0.9695], ["O", 0.1603, 0.694, 0.1042], ["O", 0.9154, 0.3401, 0.8062], ["O", 0.9342, 0.024, 0.4112], ["Y", 0.8621, 0.3522, 0.6219], ["Y", 0.8155, 0.1173, 0.2692], ["O", 0.1833, 0.504, 0.3506], ["Y", 0.3187, 0.9417, 0.0196], ["O", 0.9539, 0.2462, 0.2687], ["Y", 0.8352, 0.9529, 0.6966], ["Y", 0.5606, 0.3859, 0.1625], ["O", 0.6707, 0.7495, 0.9833], ["O", 0.6802, 0.0105, 0.7876], ["O", 0.1001, 0.5255, 0.5952], ["O", 0.9383, 0.541, 0.2934]]}, "structure_after_r2scan": {"lattice_angstrom": [[10.976, -0.024, 0.043], [-0.024, 11.697, 0.175], [0.043, 0.175, 11.163]], "sites_fractional": [["Nb", 0.9248, 0.8713, 0.4443], ["Y", 0.3389, 0.1197, 0.6111], ["Nb", 0.9686, 0.9828, 0.9918], ["Y", 0.9835, 0.6807, 0.6848], ["Y", 0.2558, 0.5555, 0.1566], ["O", 0.3912, 0.7757, 0.4717], ["O", 0.7604, 0.833, 0.5223], ["Y", 0.5716, 0.894, 0.4635], ["O", 0.9475, 0.0134, 0.8156], ["O", 0.8505, 0.8192, 0.3008], ["O", 0.4959, 0.228, 0.0508], ["O", 0.502, 0.2504, 0.5394], ["O", 0.8061, 0.5566, 0.739], ["Y", 0.5313, 0.4482, 0.6262], ["O", 0.4067, 0.3552, 0.7462], ["O", 0.9778, 0.8692, 0.6126], ["O", 0.4273, 0.6666, 0.149], ["O", 0.3715, 0.4863, 0.5171], ["Y", 0.7542, 0.411, 0.8774], ["O", 0.6293, 0.0413, 0.3042], ["Y", 0.823, 0.6783, 0.9454], ["O", 0.7245, 0.2329, 0.8712], ["Nb", 0.0411, 0.5574, 0.4177], ["O", 0.9608, 0.2262, 0.6135], ["Y", 0.631, 0.185, 0.7121], ["O", 0.7475, 0.2301, 0.4004], ["Y", 0.6813, 0.6841, 0.6574], ["Y", 0.0626, 0.1838, 0.454], ["O", 0.2755, 0.1172, 0.0529], ["O", 0.2526, 0.1975, 0.2943], ["O", 0.618, 0.5889, 0.495], ["O", 0.5096, 0.2471, 0.3025], ["O", 0.2038, 0.1217, 0.7637], ["Y", 0.3466, 0.2297, 0.8932], ["O", 0.7496, 0.2616, 0.1412], ["Y", 0.3556, 0.3314, 0.3915], ["Y", 0.3744, 0.7482, 0.669], ["O", 0.3541, 0.9256, 0.2321], ["O", 0.8714, 0.4897, 0.0203], ["O", 0.0724, 0.9657, 0.1363], ["Y", 0.5422, 0.8159, 0.1381], ["O", 0.2235, 0.2783, 0.5386], ["O", 0.1759, 0.7457, 0.7083], ["O", 0.5084, 0.6063, 0.738], ["Y", 0.137, 0.9466, 0.7137], ["Y", 0.1843, 0.7203, 0.9099], ["Y", 0.8871, 0.4045, 0.2063], ["O", 0.9719, 0.4121, 0.4137], ["Y", 0.4935, 0.9367, 0.826], ["O", 0.1309, 0.9071, 0.9136], ["O", 0.7161, 0.4917, 0.2551], ["Y", 0.2363, 0.4109, 0.6648], ["O", 0.4939, 0.9762, 0.0297], ["O", 0.3783, 0.7819, 0.8843], ["O", 0.1705, 0.0365, 0.5227], ["O", 0.9208, 0.817, 0.0263], ["O", 0.8158, 0.7746, 0.7738], ["Y", 0.419, 0.1104, 0.1995], ["Y", 0.756, 0.6466, 0.3513], ["Y", 0.0265, 0.201, 0.8019], ["O", 0.4069, 0.4596, 0.2534], ["O", 0.6604, 0.0598, 0.5639], ["O", 0.5942, 0.7585, 0.3186], ["O", 0.4317, 0.0374, 0.4468], ["O", 0.1062, 0.4048, 0.1254], ["Y", 0.478, 0.6124, 0.944], ["Y", 0.1283, 0.2151, 0.1414], ["Y", 0.0187, 0.7812, 0.1951], ["Y", 0.6582, 0.1184, 0.0016], ["O", 0.4576, 0.1203, 0.7814], ["O", 0.0125, 0.1453, 0.995], ["O", 0.0831, 0.8256, 0.3818], ["O", 0.5928, 0.467, 0.981], ["O", 0.1775, 0.333, 0.8486], ["O", 0.7004, 0.3589, 0.6682], ["O", 0.0168, 0.6312, 0.8725], ["O", 0.8175, 0.0199, 0.074], ["O", 0.3378, 0.9326, 0.6793], ["Y", 0.0606, 0.4585, 0.9388], ["Y", 0.2692, 0.9158, 0.4089], ["Nb", 0.6035, 0.1598, 0.4264], ["Y", 0.4482, 0.6199, 0.3694], ["O", 0.9144, 0.6569, 0.4911], ["O", 0.564, 0.8375, 0.6667], ["O", 0.2677, 0.5524, 0.9586], ["O", 0.1842, 0.7335, 0.1075], ["O", 0.9431, 0.3719, 0.8052], ["O", 0.9207, 0.0272, 0.4149], ["Y", 0.8871, 0.3977, 0.6172], ["Y", 0.8243, 0.112, 0.2496], ["O", 0.1972, 0.5771, 0.3538], ["Y", 0.2637, 0.9306, 0.0585], ["O", 0.9806, 0.2224, 0.2688], ["Y", 0.7952, 0.9424, 0.6972], ["Y", 0.5827, 0.3776, 0.1574], ["O", 0.6333, 0.7285, 0.9923], ["O", 0.6737, 0.0176, 0.8249], ["O", 0.0727, 0.5219, 0.5961], ["O", 0.9569, 0.5992, 0.2672]]}, "run_times": ["r²SCAN and HSE06 on the channel in our DFT code, 2 runs (3 to 12 atoms): 24 to 45 s each on 16 vCPUs (AMD EPYC, Intel Xeon).", "melt, quench and vibrations of the glass with PET-MAD, 6 runs (99 atoms): 1,892 to 1,961 s each on 4 vCPUs (AMD EPYC).", "r²SCAN relaxation of the glass in our DFT code, 6 runs (99 atoms): 139 to 394 s each on 16 vCPUs (AMD EPYC).", "levels of the glass in our DFT code, once with HSE06 and twice with dielectric-dependent PBE0, 6 runs (99 atoms): 186 to 513 s each on 16 vCPUs (AMD EPYC).", "melt and quench of the film with PET-MAD, 16 runs (126 atoms): 1,921 to 4,593 s each on 4 vCPUs (AMD EPYC).", "relaxation of the sheet on the film with PET-MAD and D3, 16 runs (162 atoms): 393 to 769 s each on 4 vCPUs (AMD EPYC, Intel Xeon).", "r²SCAN+rVV10 relaxation of the stack in our DFT code, 15 runs (162 atoms): 89 to 144 s each on 16 vCPUs (AMD EPYC, Intel Xeon).", "r²SCAN+rVV10 relaxation of the stack in our DFT code, with no result as it stopped with an error, 2 runs: 157 to 203 s each on 16 vCPUs (AMD EPYC)."]}